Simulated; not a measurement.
{"formula": "Rh2HfIn", "space_group": "P4/mmm", "property": "optical response and colour of a metal", "method": {"name": "r²SCAN", "program": "dft", "known_error": "In our tests on 21 metals, its reflectance near 633 nm missed the measured one by 4 percentage points in the median, but by 19 to 28 in copper, TiN and AuAl₂, and in an earlier test by 38 in VN."}, "notes": ["The spectrum is that of independent particles, without local fields or spin–orbit coupling. The free electrons' damping isn't calculated, but taken as 0.1 eV. The transitions between bands are smeared by 0.1 eV, and their lifetimes, which would smooth peaks and dips, are left out.", "A reflectance is a flat surface's at normal incidence, and the colour is that of its mirror reflection in daylight. They and ε are means over polarisations. The film is free-standing and has that mean ε, and the sunlight is AM1.5G. The sphere is far smaller than the wavelength, and a value for a range is a mean over photon energy. The dip is the lowest clear local minimum from 390 to 750 nm, and its place is only rough.", "The lowest plasmon is taken as the first energy at which ε₁ rises through zero with an ε₂ under 2, or under 5 if that zero is sharp. The strongest peak of energy loss can lie far higher. Over 8 eV ε₁ often grazes zero, so the plasmon can be many eV wide, and another zero could have counted. Its energy hasn't been tested against measurement."], "caution": "The crystal's structure or ground state is in some doubt; see the notes after the results.", "values": {"unscreened_plasma_energy_of_free_electrons_eV": 4.35, "least_unscreened_plasma_energy_over_polarisations_eV": 1.72, "polarisation_of_plasmon_and_onset": "across c", "lowest_plasmon_eV": 12.86, "interband_onset_eV": null, "reflectance_percent": {"450 nm": 39, "550 nm": 47, "633 nm": 47, "650 nm": 47}, "permittivity_at_633_nm": {"ε1": 5.5, "ε2": 19}, "dip_in_reflectance": {"wavelength_nm": 420, "reflectance_percent": 38}, "interband_ε2": {"0.5 eV": 12, "0.75 eV": 10, "1 eV": 17, "1.25 eV": 25, "1.5 eV": 22, "2 eV": 19, "3 eV": 11, "5 eV": 14}, "colour_CIELAB": {"L*": 74, "a*": -1, "b*": 8, "C*": 8}, "sunlight_absorbed_by_an_opaque_piece_percent": 49, "daylight_through_a_10_nm_film_percent": 27, "width_of_hyperbolic_range_eV": 0.29, "absorption_of_a_small_sphere_in_water_um2_per_um3": {"400 to 700 nm": 14, "700 to 1350 nm": 5.8}, "mean_interband_ε2_from_800_to_2500_nm": 18}, "structure": {"cell": {"a": 3.306, "c": 6.162}, "sites": [["Rh", "2g", 0, 0, 0.2441], ["Hf", "1c", 0.5, 0.5, 0], ["In", "1d", 0.5, 0.5, 0.5]], "relaxed_in": "r²SCAN", "starting_structure": "a calculated one from the Open Quantum Materials Database"}, "ground_state": {"method": "r²SCAN", "program": "dft", "energy_above_hull_meV_per_atom": 50, "magnetic_order": "none"}, "notes_on_the_results": {"notes": ["The free electrons' plasma energy is 4.35 eV (5.2 across c and 1.7 along c). The plasmon is given for light polarised across c, where the crystal conducts best. That polarisation's ε₁ first rises through zero at 1.09 eV, but with an ε₂ of 22 that is too damped to count as a plasmon. The lowest zero that is sharp, or has little loss, is the plasmon at 12.86 eV.", "Up to 8 eV, the mean ε₂ of the transitions between bands has local peaks of 25 at 1.3 eV, 16 at 3.4 eV and 15 at 4.8 eV. For light polarised across c, the ε₂ of the transitions between bands is already over 1 at 0.3 eV, the lowest energy that is looked at, so no onset is given. A clear window, in which it stays under 1 just above the plasmon, is looked for only where the plasmon lies under 5 eV.", "At 633 nm, by axis, ε is 3.8 + 13i across c and 9.0 + 32i along c. Depending on the polarisation, it reflects 42% across c and 58% along c, a contrast of 15 points by the unrounded values.", "The absorption of a small sphere of it in water has no strong, clear peak between 0.5 and 5 eV, but rises to 36 μm² per μm³ by 5 eV. The sphere's plasmon needs ε₁ near −3.5 and a small ε₂.", "From 0.46 eV to 0.75 eV the crystal is hyperbolic: ε₁ is negative for one polarisation and positive for another, and in both larger in size than ε₂. The loss matters least at 0.56 eV, where ε is −55 + 28i across c and 18 + 9.0i along c. Its lower end is set by the positive ε₁, and just beyond it ε is 12 + 13i along c. Its upper end is set by the negative ε₁, and just beyond it ε is −19 + 20i across c.", "The remaining notes are on the crystal's structure and ground state.", "The crystal lies 50 meV per atom above another structure of this formula, one from OQMD in space group I4/mmm."]}, "run_times": {"this_property": ["r²SCAN single point with independent-particle optics (4 atoms, 810 k-points, 405-point k-mesh for the optics, 74 bands, k·p interpolation between the k-points): 45 s on 4 vCPUs (Intel Xeon)."]}}